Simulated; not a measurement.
{"formula": "FeRh2Ir2", "space_group": "Immm", "property": "plasma frequency and Fermi velocity", "method": {"name": "r²SCAN", "program": "The DFT code and BoltzTraP2 26.3.1", "known_error": "In our tests on 28 metals, its plasma frequencies missed the measured ones by 13% in the median and were mostly too high, most of all in the magnets Fe and FeSn, at 1.7 and 2.6 times the measured."}, "notes": ["BoltzTraP2 interpolated the bands from 9967 irreducible k-points. The sums over the Fermi surface are at 300 K, without spin–orbit coupling, averaged over magnetic domains. The plasma frequency is Drude's, unscreened. All electrons are taken to have one mean free path λ, which isn't calculated. Correlations that make electrons heavier are left out.", "These are the figures of the magnetic order that is given, and can change much with that order.", "The remaining notes are on the crystal's structure and ground state.", "r²SCAN puts the magnetic metals Cr, Fe and Co too low in energy beside many of their compounds, so one that has been made can seem unstable, most of all where that element is among its competing phases.", "A non-collinear magnetic order, of which none was calculated, may be lower.", "r²SCAN can give a metal moments that are too large, or that the real one lacks, and can choose the wrong order."], "structure": {"cell": {"a": 2.71, "b": 3.728, "c": 13.499}, "sites": [["Fe", "2a", 0, 0, 0], ["Rh", "4i", 0, 0, 0.1992], ["Ir", "4i", 0, 0, 0.4031]], "relaxed_in": "r²SCAN", "starting_structure": "a calculated one from the Alexandria database"}, "values": {"plasma_frequency_eV": 4.61, "rms_fermi_velocity_1e5_m_per_s": 3.4, "resistivity_times_mean_free_path_1e-16_ohm_m2": 8.7, "lowest_plasma_frequency_eV": 3.51, "highest_plasma_frequency_eV": 5.52, "resistivity_times_mean_free_path_along_best_axis_1e-16_ohm_m2": 6.69, "resistivity_times_mean_free_path_along_worst_axis_1e-16_ohm_m2": 12.8}, "ground_state": {"method": "r²SCAN", "program": "dft", "energy_above_hull_meV_per_atom": 55, "magnetic_order": "antiferromagnetic"}, "notes_on_the_results": {"notes": ["The plasma frequency is 5.52 eV along a, 4.57 along b and 3.51 along c, with a root mean square of 4.61. On their own k-mesh, these sums have 0.96 states per eV and atom at the Fermi level.", "The resistivity times λ is 6.69 × 10⁻¹⁶ Ω m² along a, 8.53 along b and 12.8 along c, with a harmonic mean of 8.70."]}, "run_times": {"this_property": ["r²SCAN single point with band energies, 36 runs (10 atoms, 675 k-points, spin-polarised): from 19 s to 40 s (both of those: bands at 498 k-points) on 16 vCPUs (AMD EPYC), summing to 19 min.", "BoltzTraP2, band interpolation and Boltzmann transport, 3 runs (10 atoms, 22 bands): from 6 s (165 irreducible k-points) to 14 s (1,234 irreducible k-points) on 4 vCPUs (AMD EPYC), summing to 27 s.", "BoltzTraP2, band interpolation and Boltzmann transport, 2 runs (10 atoms, 22 bands): 36 s (3,302 irreducible k-points) and 7.8 min (9,967 irreducible k-points) on 32 vCPUs (AMD EPYC).", "Together these used 9.6 vCPU-hours."]}}